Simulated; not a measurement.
{"formula": "MgIn2O4", "space_group": "Cm", "property": "refractive index and optical absorption", "method": {"name": "r²SCAN by independent particles, moved to HSE06's gap, without excitons, local fields, phonons or spin–orbit coupling", "program": "dft", "known_error": "In our tests on 54 crystals with direct gaps over 1.2 eV, it missed the refractive index measured below the gap by 3% on average, while Abbe numbers were about a quarter too high, and absorption near the edge was often only half the measured."}, "notes": ["The onsets share the error of HSE06's gap. In our tests on 31 oxides and halides of Zn, Cd, Ga, In, Ge, Sn or Sb, HSE06's gap was nearly always narrower than the measured one, by 0.55 eV on average.", "The remaining notes are on the crystal's structure and ground state.", "The gap of an oxide of Zn, Cd, In or tetravalent Sn in r²SCAN is often half the real one."], "values": {"refractive_index_at_long_wavelengths": 1.91, "electronic_permittivity": 3.66, "refractive_index_at_589_nm": 1.97, "refractive_index_at_589_nm_by_polarisation": {"at 47° from a": 1.95, "at 39° from c": 1.97, "along b": 1.99}, "birefringence_at_long_wavelengths": 0.037, "birefringence_at_589_nm": 0.04, "abbe_number": 20, "onset_of_direct_absorption_at_1_per_μm_eV": 3.27, "onset_above_band_gap_eV": 0.36, "onset_of_direct_absorption_at_10_per_μm_eV": 3.99, "direct_absorption_at_589_nm_per_μm": 0, "efficiency_of_an_ideal_solar_cell_0.5_μm_thick_by_direct_absorption_percent": 2.3}, "structure": {"cell": {"a": 10.82, "b": 6.356, "c": 25.833, "beta": 98.26}, "sites": [["Mg", "2a", 0, 0, 0], ["Mg", "2a", 0.002, 0, 0.4984], ["Mg", "2a", 0.0722, 0, 0.7251], ["Mg", "2a", 0.1995, 0, 0.5983], ["Mg", "2a", 0.2004, 0, 0.0998], ["Mg", "2a", 0.4008, 0, 0.1996], ["Mg", "2a", 0.6013, 0, 0.2993], ["Mg", "2a", 0.5995, 0, 0.8013], ["Mg", "2a", 0.8017, 0, 0.399], ["Mg", "2a", 0.7997, 0, 0.9007], ["In", "2a", 0.1275, 0, 0.8735], ["In", "2a", 0.2729, 0, 0.3254], ["In", "2a", 0.3309, 0, 0.4736], ["In", "2a", 0.4019, 0, 0.7017], ["In", "2a", 0.4711, 0, 0.9265], ["In", "2a", 0.5287, 0, 0.0736], ["In", "2a", 0.6737, 0, 0.5247], ["In", "2a", 0.7327, 0, 0.6757], ["In", "2a", 0.8719, 0, 0.1257], ["In", "2a", 0.9296, 0, 0.2732], ["In", "4b", 0.0518, 0.25, 0.399], ["In", "4b", 0.1508, 0.2501, 0.1995], ["In", "4b", 0.2497, 0.2496, 1], ["In", "4b", 0.3491, 0.2505, 0.8009], ["In", "4b", 0.4545, 0.2544, 0.5988], ["O", "2a", 0.052, 0, 0.6454], ["O", "2a", 0.0634, 0, 0.1503], ["O", "2a", 0.1395, 0, 0.4487], ["O", "2a", 0.1483, 0, 0.9551], ["O", "2a", 0.2525, 0, 0.2443], ["O", "2a", 0.2565, 0, 0.7516], ["O", "2a", 0.3372, 0, 0.0496], ["O", "2a", 0.3528, 0, 0.5552], ["O", "2a", 0.451, 0, 0.8453], ["O", "2a", 0.4645, 0, 0.3498], ["O", "2a", 0.5421, 0, 0.6475], ["O", "2a", 0.5492, 0, 0.155], ["O", "2a", 0.6535, 0, 0.4437], ["O", "2a", 0.6625, 0, 0.9509], ["O", "2a", 0.7382, 0, 0.2491], ["O", "2a", 0.7463, 0, 0.7557], ["O", "2a", 0.8514, 0, 0.0447], ["O", "2a", 0.865, 0, 0.5488], ["O", "2a", 0.9357, 0, 0.8505], ["O", "2a", 0.9502, 0, 0.3545], ["O", "4b", 0.0055, 0.2743, 0.2482], ["O", "4b", 0.0986, 0.2253, 0.5499], ["O", "4b", 0.1045, 0.2256, 0.0487], ["O", "4b", 0.1974, 0.2742, 0.3508], ["O", "4b", 0.2041, 0.2753, 0.8495], ["O", "4b", 0.2965, 0.2259, 0.1513], ["O", "4b", 0.3042, 0.2287, 0.6462], ["O", "4b", 0.3957, 0.274, 0.9519], ["O", "4b", 0.4064, 0.2737, 0.4477], ["O", "4b", 0.4963, 0.2367, 0.7521]], "relaxed_in": "r²SCAN", "starting_structure": "a calculated one from the Materials Project"}, "ground_state": {"method": "r²SCAN", "program": "dft", "energy_above_hull_meV_per_atom": 35, "magnetic_order": "none"}, "notes_on_the_results": {"notes": ["Every transition is moved up by 0.95 eV, which makes the least direct gap 2.91 eV, as in HSE06. That is also its band gap.", "The transition across r²SCAN's least direct gap, at Γ, is forbidden or nearly so: its Kane energy 2|p|²/m is under 0.01 eV. The first transition at that point whose mean Kane energy is 1 eV or more lies 0.30 eV higher.", "Direct absorption that is under 1 per μm, but can still matter in a thick piece, begins at the least direct gap of 2.91 eV.", "Some polarisation reaches 1 per μm at 3.22 eV, and at 3.38 eV all of them do, a spread of 0.17 eV. The first polarisation lies at 49° from a and the last at 36° from a, 84° apart.", "Up to 10 eV, the mean ε₂, smoothed by 0.1 eV, has peaks of 2.3 at 6.6 eV and 3.6 at 9.6 eV.", "Sunlight (AM1.5G) offers 2.4 mA/cm² above the band gap of 2.91 eV, of which a film 500 nm thick on a mirror, with no reflection at its front, absorbs 1.0. With only the radiative loss of a perfect absorber with that gap, a film's efficiency would be 2.3%."]}, "run_times": {"this_property": ["HSE06 single point with band energies (70 atoms, 9 k-points, bands at 5 k-points): 59 s on 32 vCPUs (AMD EPYC).", "r²SCAN single point with independent-particle optics (70 atoms, 21 k-points, 494 bands, k·p interpolation between the k-points): 1.9 min on 16 vCPUs (AMD EPYC).", "r²SCAN single point with independent-particle optics (70 atoms, 21 k-points, 1 k-point for the optics, 96 empty bands): 62 s on 16 vCPUs (AMD EPYC).", "Together these used 78 vCPU-minutes."]}}